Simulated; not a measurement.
{"formula": "Eu2AuGe3", "space_group": "Fmmm", "property": "orbital make-up of the electronic states", "method": {"name": "r²SCAN, with Löwdin's projections of the states", "program": "our DFT code", "known_error": "In our tests on 61 crystals, our DFT code and VASP agreed within 0.05 eV on a centre and 1 point on a share nine times in ten, but another choice of orbitals often changes a share by 10 to 60% of itself, and typically moves a centre by 0.1 eV, or by 0.3 for an early metal's d and 0.7 for a metal's p."}, "notes": ["Our DFT code projects the states on free atoms' orbitals, made orthogonal by Löwdin's method, and our own script averages over energy, so counts and shares are approximate.", "A shell's centre is the mean energy of the middle 80% of its filled states, over all its element's atoms, and its marks are the means around their 10% and 90% points. Its count includes its share of the bonds, so a formally empty shell has one too.", "Energies are from the Fermi level, and states are counted down to −12 eV, or −17 for Eu 5d, Ge 4s and Ge 4p. A shell may have gaps between its marks, so its centre is a mean and needn't be a level. Weight in a distant band can pull a mark far out, and the centre too.", "Densities of states are of both spins, and are converged to about 5%, except beside narrow peaks and in dips. Those at the Fermi level are averaged over about 0.1 eV, so beside a steep edge they take in its tail.", "The rest of the states lies in shells that aren't named, such as most elements' outer s, or in no orbital, as between the atoms. Most metals' empty p shells aren't projected on, so their neighbours' counts and shares take in part of that weight.", "The d shell of Eu is wide enough to take in part of the neighbours' states, so its weight in the filled states and at the Fermi level can be too high.", "These states are calculated without spin–orbit coupling, which would split Au 5d and Eu 4f.", "The remaining notes are on the crystal's structure and ground state.", "r²SCAN puts Eu's filled 4f levels too high, which narrows the gap of a compound of divalent Eu or closes it, and its volume can be 5% too small.", "r²SCAN can choose the wrong magnetic order in a metal."], "caution": "The crystal's structure or ground state is in some doubt; see the notes after the results.", "structure": {"cell": {"a": 8.589, "b": 8.865, "c": 14.85}, "sites": [["Eu", "8f", 0.25, 0.25, 0.25], ["Eu", "8h", 0, 0.2466, 0], ["Au", "8i", 0, 0, 0.3335], ["Ge", "8i", 0, 0, 0.1648], ["Ge", "16n", 0.2483, 0, 0.0824]], "relaxed_in": "r²SCAN", "starting_structure": "a measured one from the Crystallography Open Database"}, "values": {"filled_shells": {"Eu 5d": {"electrons_per_atom": 1.6, "centre_eV": -3.22, "lower_mark_eV": -9.6, "upper_mark_eV": -0.4}, "Eu 4f": {"electrons_per_atom": 6.8, "centre_eV": -0.31, "lower_mark_eV": -0.4, "upper_mark_eV": -0.2}, "Au 5d": {"electrons_per_atom": 9.5, "centre_eV": -5.39, "lower_mark_eV": -6.5, "upper_mark_eV": -4.1}, "Ge 4s": {"electrons_per_atom": 1.3, "centre_eV": -9.13, "lower_mark_eV": -11.4, "upper_mark_eV": -3.9}, "Ge 4p": {"electrons_per_atom": 2.9, "centre_eV": -3.19, "lower_mark_eV": -7.4, "upper_mark_eV": -0.9}}, "states_at_the_fermi_level_per_eV_per_atom": 0.43, "mean_states_per_eV_per_atom_in_ranges_from_the_fermi_level": {"−1.5 to 0 eV": 1.85, "−0.3 to 0 eV": 3.71, "0 to 0.3 eV": 0.32, "0 to 1.5 eV": 0.39}, "shares_at_the_fermi_level_percent": {"Eu 4f": 53, "Eu 5d": 22, "Ge 4p": 18, "Au 5d": 2, "Ge 4s": 1, "the rest": 4}, "states_at_the_fermi_level_per_eV_per_atom_of_its_element": {"Eu 5d": 0.29, "Eu 4f": 0.69, "Au 5d": 0.046, "Ge 4s": 0.01, "Ge 4p": 0.15}}, "ground_state": {"method": "r²SCAN", "program": "our DFT code", "energy_above_hull_meV_per_atom": 0, "magnetic_order": "ferromagnetic", "kind_of_order_is_decided_in_this_method": false}, "notes_on_the_results": {"notes": ["Within 1.5 eV of the Fermi level the density of states, per eV and atom and averaged over about 0.1 eV, is highest (8.64) at −0.30 eV. It stays above half of that from −0.42 to −0.18 eV. Within 1.5 eV of the Fermi level it is lowest (0.31) at −1.45 eV.", "The remaining notes are on the crystal's structure and ground state.", "The magnetic order is undecided, since the lowest states are too close to rank with confidence.", "Spin–orbit coupling takes the ground state's density of states at the Fermi level from 0.43 to 0.91 per eV per atom. So large a change may come from a sharp peak, and is then unreliable."]}, "run_times": {"this_property": ["Our DFT code, r²SCAN single point with density of states (12 atoms, 6×6×6 k-mesh, 12×12×12 k-mesh for the density of states, spin-polarised): 2.3 min on 16 vCPUs (AMD EPYC)."]}}